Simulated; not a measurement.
{"fragment": "Cl", "formula": "Cl", "covered_by": "N(CH3)2*, 4 in the cell, or 3.8 a nm²", "face": "δ-Ni₂Si(100)", "about": "Part of a network of reactions for the thermal atomic layer deposition of Ni2Si on itself. The slab was cut from the crystal at rev-vdW-DF2's lattice (a = 5.016, b = 3.715, c = 7.040 Å), and is 6.9 Å thick, with its lowest 44% of atoms held and Ni outermost. In rev-vdW-DF2 it had the lowest surface energy, by only 1 to 3%, of 57 endings of 9 low-index faces that aren't polar, each in its smallest cell, at chemical potentials midway between those of the film's equilibria with its two neighbouring solids. In rev-vdW-DF2's tests of this slab with Cl, CO and an adatom, a finer k-mesh than the energies' moved an energy of adsorption by up to 0.007 eV (0.5%), a wider cell (where the site was the same) by 0.009 eV (0.7%), and more held layers by 0.07 eV (5.0%), where the percentages are of those energies' mean size. The film is taken to be this form of the crystal, though it may grow in another, or be amorphous.", "method": "Plane-wave PAW DFT in our DFT code. rev-vdW-DF2 made the structures and vibrations, from starts that learned potentials proposed, and r²SCAN+rVV10, optB88-vdW and RPBE are single points on those structures. optB88-vdW is close kin to rev-vdW-DF2, so their agreement shows little. RPBE has no dispersion, so it binds large fragments too weakly, to the slab and to each other. A star marks what is adsorbed. Energies are electronic, with no zero-point energy unless they say so. PET-MAD ran with D3 dispersion. The slab is Ni48Si24, with its lowest 32 atoms held, in a cell of 1.05 nm² by 25 Å, with a dipole correction. Its k-mesh is 2×2 shifted for structures and 3×3 for energies, which are extrapolated from a Gaussian smearing of 0.2 eV. Each energy had a search for lower electronic states. rev-vdW-DF2's also tested for a magnet, and the other methods have spin only where it found one. In a bond or a structure the slab's atoms are marked (s) and the layer's (l), and z is from the slab's highest atom under the layer alone. Atoms count as bonded within 1.22 times the sum of their covalent radii plus 0.1 Å, and hollows of different stacking aren't told apart. Wavenumbers are with the slab held still, so by the reduced mass the stretch of a bond to one of its atoms is too low, by up to about half where that atom is much the lighter. The layer is held still too, so the stretch of a heavy atom's bond to one of its light atoms can be several times too low. The layer's copies are spectators, and whatever the equation names is added to them. Every structure has that same count, which stay whole on the slab but are arranged anew, and its energy is taken against the layer alone, as its own search arranged it, which needn't be the lowest way. What is added can squeeze the spectators into the rest of a small cell, which can cost more than on a wide face at this coverage. Only a metal atom that is added, bare or in a complex, may bond to spectators, and not if one of its ligands is their like. Any other bond to one counts as another species, and so as another step. Whether such a layer would form, or last at a process's temperature, isn't tested here.", "the_layer_alone_in_rev-vdW-DF2": {"copies_by_their_bonds": {"N to 1 Ni and 1 Si": 2, "N to 2 Ni": 2}}, "known_errors": ["Against 9 binding energies of H, O and small molecules on Ru, Rh and Ir, derived from measurements, the mean absolute error was 0.33 eV (29% of the mean size) in rev-vdW-DF2, 0.49 (43%) in r²SCAN+rVV10, 0.33 (29%) in optB88-vdW and 0.29 (25%) in RPBE. In rev-vdW-DF2, all of them were too strong. RPBE's error is mostly that of NH₃ and two alkanes, which it binds too weakly or not at all. In rev-vdW-DF2, 7 differences between them of over 0.2 eV (0.61 on average) were 25% off, and 100% had the right sign. So rev-vdW-DF2 missed our pass mark (0.2 eV and 25%, with differences under 50% off and 85% right in sign). Trends between faces are barely tested. No measured case had a halogen, a precursor or a large ligand, or was on Mo or a compound.", "That check is of clean faces. Among spectators only two values were checked, water's binding among O on Ru and CO's barrier to burning among O on Rh (with 0.44 of a layer, against the measured 0.5), and the mean absolute error was 0.18 eV (20% of the mean size) in rev-vdW-DF2, 0.33 (37%) in r²SCAN+rVV10, 0.18 (21%) in optB88-vdW and 0.27 (30%) in RPBE. These are too few for a pass.", "A lower arrangement may exist. A fragment that is no step's reactant has seldom had such a start.", "Of 161 random states and tops on covered faces, a search twice as long from another seed found one lower by over 0.1 eV for 29 (18%), by 1.12 eV at most, and only a higher one for 25. It found one for 1 of the 2 that had none.", "In 14 random cases with no spin in the narrower cells, VASP's r²SCAN+rVV10 gave the saddles' heights over their two ends within 0.008 eV of this program's on average (1.0% of their mean size), and 0.04 eV at worst."], "search": "The learned potential PET-MAD relaxed 64 starts, and then 32 changes to the lowest. Another learned potential relaxed the lowest again. DFT relaxed 5 of the proposed structures.", "reaction": "Cl(g) → Cl*", "its_energy_eV": {"covered": {"rev-vdW-DF2": -3.18, "r²SCAN+rVV10": -3.52, "optB88-vdW": -3.17, "RPBE": -2.49, "range": "1.03 eV, 33% of their mean size (0.35 eV without RPBE)", "signs": "agree"}, "clean": {"rev-vdW-DF2": -3.56, "r²SCAN+rVV10": -3.69, "optB88-vdW": -3.51, "RPBE": -3.08}}, "rise_from_the_clean_face_eV": {"rev-vdW-DF2": 0.38, "r²SCAN+rVV10": 0.16, "optB88-vdW": 0.34, "RPBE": 0.59, "range": "0.43 eV, 117% of their mean size (0.22 eV without RPBE)", "signs": "agree"}, "in_rev-vdW-DF2": {"bonded": "Cl to 2 Ni", "bonded_on_the_clean_face": "Cl to 2 Ni", "bonds_to_the_slab_Å": {"Cl1–Ni(s)": [2.32, 2.35]}, "bader_charge_e": -0.55, "work_function_eV": {"the_layer_alone": 3.63, "with_it": 3.86}, "moment_of_the_cell_μB": 0.49, "wavenumbers_cm-1": "133 138 221", "to_the_nearest_spectators_Å": ["Cl1–H(l) 2.37", "Cl1–H(l) 2.66", "Cl1–C(l) 3.46"], "structure_Å": "Cl1 0.00 0.00 1.65; Ni(s) 0.24 0.87 -0.52; Ni(s) -1.50 -0.82 0.08; H(l) -1.79 1.54 1.88; H(l) 2.38 1.08 2.14; C(l) 2.54 -2.26 2.32"}, "doubts": ["Some of these results are doubtful; see the notes after them."], "notes_on_the_results": {"doubts": ["Cl* has a moment in r²SCAN+rVV10 that differs from rev-vdW-DF2's by over 2 μB, so that energy may include the slab's own magnetism."]}, "run_times": ["a search for a fragment's layers with the learned potential PET-MAD (144 atoms): 4,009 s on 16 vCPUs (AMD EPYC).", "anneals by molecular dynamics, and relaxations with a learned potential, and not DFT (108 atoms): 67 s on one shared H100.", "relaxations with a learned potential, and not DFT, 2 runs (108 to 109 atoms): 1 to 2 s each on one shared H100.", "rev-vdW-DF2 relaxation of a slab in our DFT code, 10 runs (108 to 109 atoms): 82 to 386 s each on 16 vCPUs (AMD EPYC, Intel Xeon).", "rev-vdW-DF2 single point on a slab in our DFT code, with a search for lower electronic states, 4 runs (108 to 109 atoms): 29 to 704 s each on 16 vCPUs (AMD EPYC, Intel Xeon).", "a search for a fragment's poses with the learned potential PET-MAD (73 atoms): 44 s on 16 vCPUs (AMD EPYC).", "a search for a fragment's poses among spectators with the learned potential PET-MAD (109 atoms): 445 s on 16 vCPUs (Intel Xeon).", "r²SCAN+rVV10 single point on a slab in our DFT code, with a search for lower electronic states (108 atoms): 175 s on 16 vCPUs (AMD EPYC).", "optB88-vdW single point on a slab in our DFT code, with a search for lower electronic states (108 atoms): 49 s on 16 vCPUs (AMD EPYC).", "RPBE single point on a slab in our DFT code, with a search for lower electronic states (108 atoms): 42 s on 16 vCPUs (AMD EPYC).", "rev-vdW-DF2 force constants of an adsorbate by finite differences in our DFT code (109 atoms): 129 s on 16 vCPUs (Intel Xeon).", "r²SCAN+rVV10 single point on a slab in our DFT code, with a search for lower electronic states (109 atoms): 973 s on 32 vCPUs (AMD EPYC).", "optB88-vdW single point on a slab in our DFT code, with a search for lower electronic states (109 atoms): 591 s on 32 vCPUs (Intel Xeon).", "RPBE single point on a slab in our DFT code, with a search for lower electronic states (109 atoms): 209 s on 32 vCPUs (AMD EPYC)."]}